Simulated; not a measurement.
{"material": "amorphous SiO₂/largely crystalline HfO₂ with an oxide layer of 50% Gd and 50% Sm, at 3.6×10¹⁴ cations/cm²", "family": "thinner and thicker dipole layers between amorphous silica and largely crystalline hafnia", "design": {"dopant": "Sm", "codopant": "Gd", "share": 50, "cations": 4}, "added_cations_1e14_per_cm2": {"Gd": 1.81, "Sm": 1.81}, "method": "Learned potentials made this structure. NEP89 quenched the two films, and PET-MAD relaxed them, and then, with every mass set to 25 u, melted the middle of the stack at 5000 K, held it at 3200 K for 4.5 ps, cooled it to 1400 K in 9 ps and then to 100 K, and relaxed it. r²SCAN in VASP at 420 eV (PAW, Γ point, dipole correction) then relaxed it for up to 12 steps, towards 0.12 eV/Å. Atoms tagged 0 stayed where the potentials put them, and those tagged 2 moved as one body. A threshold shift is the vacuum step of a blank, which is the same stack with a layer of HfO₂, less this stack's. The learned potential is poor for open 4f shells, so it melted Y in place of Gd, and only the DFT relaxation tells the two apart. There Gd is trivalent, with its 4f electrons held in the core, so their levels are left out of the gap. The learned potential is poor for open 4f shells, so it melted Y in place of Sm, and only the DFT relaxation tells the two apart. There Sm is trivalent, with its 4f electrons held in the core, so their levels are left out of the gap. Our DFT code has no PAW file of Eu, Gd or Yb with 4f in the core, so VASP calculated these cells. The undoped ones are our DFT code's. The blank's layer has as many cations as this one. What HSE06 adds to the blank is taken from a blank with eight. No cell was tested for whether bonds still join the silica to the hafnia.", "check_against_measurements": "At this dose the method failed its check. With La, Al and Y, mean shifts from the blank were 0.165 V off, where predicting no shift gives 0.166, though the three came out in the measured order. From the stack with no layer, which wasn't the check's zero, they were 0.05 V off. The measured values were interpolated or scaled from other doses, and the other elements and quantities are unchecked at this one. Measured with Gd alone, in other stacks: about −0.35 V from a cap of unknown dose, though +0.11 V without the gate's silicon overlayer (Caraveo-Frescas et al., Applied Physics Letters, 2012). No measured shift was compared for Sm.", "limits": "There is no silicon channel, gate metal or fixed charge, and the layer was put at the interface by hand. The potentials have no explicit long-range electrostatics. PET-MAD's energies favour large dipoles more than r²SCAN's do, so it probably exaggerates differences between layers. The slab's free faces can set its gap. The melt's height is fixed by an assumed volume for each oxide, which the added thickness mostly repeats.", "note": "This is one small glass. Its step scatters from glass to glass by 0.6 to 1.2 V, depending on the layer, so only the mean of many is a prediction. A state's shares are of its weight inside VASP's PAW spheres, and another division would give other shares.", "caution": "Some of these results are doubtful; see the notes after them.", "zero_of_the_shifts": "The blank only adds HfO₂ to HfO₂, which should shift nothing, yet its vacuum step lies 0.21 ± 0.05 V from that of the stack with no layer, for an unknown cause. So the zero of these shifts is unsure by about that much, and those from the blank were mostly more negative than the measured ones.", "threshold_shift_of_all_cells_V": {"mean": -0.301, "standard_error": 0.076, "cells": 128, "mean_from_the_stack_with_no_layer": -0.088}, "r2SCAN": {"vacuum_step_hafnia_less_silica_eV": -0.791, "slab_gap_eV": 4.088, "highest_filled_state_shares": {"Si": 0.0, "O": 0.91, "Hf": 0.03, "Sm": 0.01, "Gd": 0.04}, "lowest_empty_state_shares": {"Si": 0.0, "O": 0.15, "Hf": 0.85, "Sm": 0.0, "Gd": 0.0}, "threshold_shift_V": -0.37, "largest_force_left_eV_per_angstrom": 0.186, "dopants": {"Gd": {"effective_coordination_number": 4.42, "oxygen_bond_angstrom": 2.272, "share_of_its_oxygens_on_Si": 0.73, "share_of_its_oxygens_on_Hf": 0.36}, "Sm": {"effective_coordination_number": 5.32, "oxygen_bond_angstrom": 2.337, "share_of_its_oxygens_on_Si": 0.45, "share_of_its_oxygens_on_Hf": 0.64}}, "Si_O_Si_bridges": 41, "oxygens_on_one_Si": 14, "O_O_bonds": 0}, "structure_from_the_learned_potentials": {"cell_angstrom": [10.5, 10.5, 28.0], "elements": "Si Si O O Si O O Si O Si Si Si O O O O Si Si O O O O Si O O O O O Si O Si O O O O O Si O Si O Si O O O O O O O O O Si O Si Si Si Si O Si O O O O O Si Si O O O O O O Si O Hf O Hf O O O O O O O O O Hf O Hf Hf O O O O O O Hf Hf O Hf Hf O O O O O O Hf Hf O Hf Hf Hf O O Hf O Hf O O Hf O Hf O O Hf Hf O Hf O O O O O O Hf O O O O Hf O Hf O O O O O Sm Gd Sm O Gd O O", "tags": "0110000100011010001011010101101001010110101110000001011100011110110101012221211111212112122112121111211222211121222122222222121122211122112211111111111111", "positions_angstrom": [[4.136, 7.156, 6.317], [8.898, 7.994, 12.885], [5.426, 1.948, 12.711], [8.192, 3.64, 8.635], [0.783, 10.255, 5.969], [3.46, 0.611, 9.001], [5.888, 6.121, 8.536], [4.174, 0.958, 13.036], [10.328, 5.417, 7.914], [1.398, 2.364, 6.462], [1.23, 7.497, 5.888], [5.742, 5.196, 14.155], [0.06, 8.126, 12.662], [1.045, 3.868, 6.038], [2.671, 5.144, 10.187], [9.166, 0.664, 8.834], [3.33, 0.616, 7.394], [4.938, 7.411, 8.932], [5.63, 6.812, 14.437], [4.761, 0.127, 6.854], [7.226, 2.126, 15.357], [6.997, 4.826, 15.206], [5.347, 4.935, 7.513], [4.745, 3.572, 10.862], [4.253, 4.158, 8.423], [8.34, 8.705, 11.576], [7.31, 9.97, 7.07], [1.294, 7.17, 10.004], [9.182, 5.003, 12.721], [4.71, 5.647, 6.198], [8.52, 3.538, 10.235], [0.608, 2.029, 7.843], [0.932, 1.259, 5.333], [1.022, 0.569, 10.076], [3.703, 7.352, 7.876], [4.124, 7.342, 10.341], [5.804, 9.42, 7.138], [6.215, 4.626, 12.687], [8.039, 3.466, 15.028], [8.168, 1.87, 6.688], [10.464, 1.572, 9.248], [9.794, 10.191, 6.565], [9.344, 3.639, 15.919], [7.245, 2.848, 10.97], [4.683, 10.099, 13.734], [0.265, 6.257, 5.445], [1.03, 7.616, 7.517], [5.348, 8.243, 6.07], [2.071, 10.156, 6.987], [5.714, 8.797, 8.642], [7.937, 3.423, 7.062], [9.902, 2.651, 10.275], [8.584, 0.428, 7.312], [2.617, 1.108, 10.275], [3.568, 3.888, 9.85], [2.692, 6.628, 10.795], [6.418, 3.913, 6.885], [10.377, 4.962, 6.352], [2.784, 7.264, 5.46], [3.295, 0.676, 11.657], [0.218, 5.201, 13.086], [8.904, 4.853, 11.098], [8.552, 3.707, 13.474], [0.256, 6.779, 8.682], [5.945, 3.248, 11.871], [8.439, 6.432, 13.194], [2.973, 2.084, 6.764], [9.485, 7.597, 9.161], [0.846, 8.879, 5.118], [2.583, 6.65, 12.366], [8.918, 4.305, 6.107], [1.652, 1.393, 14.706], [3.528, 0.358, 22.818], [10.148, 7.355, 21.355], [6.014, 2.106, 21.055], [8.443, 5.474, 18.775], [6.012, 5.605, 21.062], [9.866, 7.447, 19.238], [1.525, 0.224, 15.889], [2.594, 8.071, 14.671], [6.43, 8.994, 15.797], [9.979, 3.945, 19.166], [0.763, 9.104, 21.062], [9.621, 5.7, 17.218], [0.76, 5.606, 21.068], [4.507, 8.565, 14.987], [1.499, 2.765, 15.526], [2.235, 2.106, 22.447], [0.481, 7.267, 17.468], [8.776, 3.854, 22.823], [8.737, 2.111, 20.859], [1.754, 8.75, 18.037], [10.356, 1.978, 17.557], [3.49, 2.113, 20.863], [4.856, 0.361, 19.184], [10.148, 3.856, 21.352], [3.752, 2.13, 18.7], [4.63, 3.873, 19.309], [0.477, 3.974, 17.037], [8.711, 2.159, 18.73], [6.013, 9.105, 21.059], [7.609, 0.43, 18.146], [4.286, 5.247, 16.893], [3.488, 9.104, 20.866], [3.526, 3.855, 22.821], [8.734, 5.604, 20.866], [2.234, 5.604, 22.451], [8.499, 9.075, 18.7], [3.194, 1.672, 14.134], [3.626, 9.26, 18.636], [2.234, 9.104, 22.45], [0.76, 0.154, 17.773], [8.776, 0.358, 22.813], [8.775, 7.355, 22.825], [7.483, 9.104, 22.447], [4.35, 7.377, 19.121], [10.151, 0.356, 21.346], [6.335, 3.854, 22.872], [3.485, 5.604, 20.865], [7.485, 2.106, 22.443], [3.525, 7.354, 22.82], [4.901, 0.356, 21.348], [6.338, 0.357, 22.872], [1.085, 3.854, 22.878], [3.544, 5.518, 18.653], [7.483, 5.604, 22.45], [7.582, 7.333, 18.047], [3.426, 3.735, 15.914], [1.088, 0.356, 22.873], [1.085, 7.357, 22.882], [6.335, 7.356, 22.875], [0.213, 7.257, 15.427], [9.781, 9.162, 17.127], [4.186, 9.512, 16.75], [4.897, 3.855, 21.347], [8.737, 9.102, 20.864], [1.632, 5.863, 18.207], [7.52, 3.743, 18.474], [0.763, 2.107, 21.059], [4.898, 7.353, 21.349], [1.814, 5.117, 15.642], [1.516, 6.345, 14.1], [2.373, 0.605, 18.772], [9.877, 0.204, 19.304], [2.477, 2.688, 10.009], [0.732, 0.747, 13.579], [8.662, 8.742, 14.297], [0.346, 9.308, 14.598], [7.642, 7.283, 15.647], [6.138, 0.608, 16.462], [4.491, 2.142, 16.818], [10.168, 8.97, 10.569], [2.403, 3.456, 17.904], [4.357, 4.416, 14.327]]}, "structure_after_r2SCAN": {"cell_angstrom": [10.5, 10.5, 28.0], "elements": "Si Si O O Si O O Si O Si Si Si O O O O Si Si O O O O Si O O O O O Si O Si O O O O O Si O Si O Si O O O O O O O O O Si O Si Si Si Si O Si O O O O O Si Si O O O O O O Si O Hf O Hf O O O O O O O O O Hf O Hf Hf O O O O O O Hf Hf O Hf Hf O O O O O O Hf Hf O Hf Hf Hf O O Hf O Hf O O Hf O Hf O O Hf Hf O Hf O O O O O O Hf O O O O Hf O Hf O O O O O Sm Gd Sm O Gd O O", "tags": "0110000100011010001011010101101001010110101110000001011100011110110101012221211111212112122112121111211222211121222122222222121122211122112211111111111111", "positions_angstrom": [[4.136, 7.156, 6.317], [8.692, 8.182, 12.735], [5.422, 2.137, 12.777], [8.192, 3.64, 8.635], [0.783, 10.255, 5.969], [3.46, 0.611, 9.001], [5.888, 6.121, 8.536], [4.14, 1.166, 13.036], [10.328, 5.417, 7.914], [1.398, 2.364, 6.462], [1.23, 7.497, 5.888], [5.66, 5.475, 14.019], [-0.122, 8.378, 12.636], [1.045, 3.868, 6.038], [2.696, 5.19, 10.265], [9.166, 0.664, 8.834], [3.33, 0.616, 7.394], [4.938, 7.411, 8.932], [5.567, 7.09, 14.297], [4.761, 0.127, 6.854], [7.26, 2.401, 15.308], [6.9, 5.086, 15.076], [5.347, 4.935, 7.513], [4.725, 3.554, 10.828], [4.253, 4.158, 8.423], [8.213, 8.862, 11.379], [7.31, 9.97, 7.07], [1.269, 7.175, 9.98], [9.138, 5.219, 12.608], [4.71, 5.647, 6.198], [8.519, 3.604, 10.23], [0.608, 2.029, 7.843], [0.932, 1.259, 5.333], [1.027, 0.626, 10.068], [3.703, 7.352, 7.876], [4.118, 7.376, 10.334], [5.804, 9.42, 7.138], [6.121, 4.835, 12.573], [7.986, 3.771, 14.927], [8.168, 1.87, 6.688], [10.455, 1.612, 9.254], [9.794, 10.191, 6.565], [9.276, 4.097, 15.794], [7.242, 2.962, 10.993], [4.666, 10.344, 13.788], [0.265, 6.257, 5.445], [1.03, 7.616, 7.517], [5.348, 8.243, 6.07], [2.071, 10.156, 6.987], [5.714, 8.797, 8.642], [7.937, 3.423, 7.062], [9.878, 2.679, 10.282], [8.584, 0.428, 7.312], [2.62, 1.171, 10.256], [3.551, 3.931, 9.847], [2.669, 6.705, 10.794], [6.418, 3.913, 6.885], [10.377, 4.962, 6.352], [2.784, 7.264, 5.46], [3.325, 0.796, 11.638], [0.144, 5.508, 13.012], [8.924, 4.973, 10.986], [8.487, 3.936, 13.364], [0.256, 6.779, 8.682], [5.93, 3.385, 11.862], [8.309, 6.614, 13.017], [2.973, 2.084, 6.764], [9.457, 7.594, 9.098], [0.846, 8.879, 5.118], [2.495, 6.898, 12.343], [8.918, 4.305, 6.107], [1.556, 1.8, 14.603], [3.374, 0.824, 22.694], [9.993, 7.821, 21.23], [5.86, 2.572, 20.93], [8.311, 5.9, 18.69], [5.857, 6.071, 20.937], [9.76, 7.93, 19.124], [1.353, 0.647, 15.788], [2.548, 8.346, 14.635], [6.305, 9.205, 15.867], [9.838, 4.396, 19.064], [0.608, 9.57, 20.938], [9.467, 6.164, 17.116], [0.606, 6.072, 20.943], [4.43, 8.791, 14.982], [1.461, 3.181, 15.428], [2.08, 2.572, 22.322], [0.341, 7.724, 17.367], [8.622, 4.32, 22.698], [8.583, 2.577, 20.734], [1.585, 9.213, 17.94], [10.232, 2.432, 17.462], [3.336, 2.579, 20.738], [4.693, 0.82, 19.045], [9.993, 4.322, 21.227], [3.586, 2.594, 18.595], [4.48, 4.336, 19.192], [0.356, 4.429, 16.937], [8.581, 2.593, 18.615], [5.858, 9.571, 20.935], [7.485, 0.852, 18.097], [4.116, 5.777, 16.775], [3.334, 9.57, 20.741], [3.371, 4.321, 22.696], [8.58, 6.071, 20.742], [2.079, 6.07, 22.327], [8.358, 9.509, 18.608], [3.104, 1.914, 14.037], [3.445, 9.71, 18.542], [2.079, 9.57, 22.325], [0.614, 0.601, 17.667], [8.622, 0.824, 22.688], [8.62, 7.822, 22.7], [7.328, 9.57, 22.323], [4.184, 7.835, 19.02], [9.996, 0.822, 21.221], [6.181, 4.32, 22.748], [3.331, 6.071, 20.74], [7.33, 2.572, 22.318], [3.37, 7.821, 22.695], [4.746, 0.822, 21.224], [6.183, 0.824, 22.748], [0.931, 4.32, 22.754], [3.391, 5.974, 18.557], [7.328, 6.07, 22.325], [7.456, 7.732, 18.053], [3.291, 4.216, 15.842], [0.933, 0.823, 22.748], [0.93, 7.824, 22.758], [6.18, 7.822, 22.75], [0.026, 7.717, 15.331], [9.61, 9.62, 16.995], [4.022, 9.853, 16.669], [4.742, 4.321, 21.223], [8.582, 9.568, 20.74], [1.488, 6.34, 18.108], [7.409, 4.178, 18.344], [0.608, 2.573, 20.935], [4.743, 7.819, 21.224], [1.629, 5.555, 15.563], [1.335, 6.791, 14.029], [2.224, 1.069, 18.642], [9.747, 0.652, 19.191], [2.45, 2.739, 9.938], [0.566, 1.253, 13.478], [8.298, 8.974, 14.087], [-0.111, 9.84, 14.528], [7.56, 7.502, 15.618], [5.939, 0.945, 16.398], [4.319, 2.627, 16.723], [10.092, 9.076, 10.435], [2.271, 3.953, 17.815], [4.258, 4.732, 14.233]]}, "notes_on_the_results": {"known_limit": "Where our DFT code holds a lanthanide's 4f shell in the core, it uses pslibrary's PAW files with an added f projector. That projector was set by agreement with VASP, so a repeat in VASP isn't wholly independent. "}, "run_times": ["melt and quench of 2 cells with the learned potential PET-MAD, 64 runs (154 atoms): 2,703 to 4,880 s each on 4 vCPUs (AMD EPYC).", "r²SCAN relaxation in VASP, 128 runs (154 atoms): 825 to 3,685 s each on 16 vCPUs (AMD EPYC, Intel Xeon).", "HSE06 single point in VASP, 4 runs (154 atoms): 1,452 to 1,565 s each on 16 vCPUs (AMD EPYC)."]}